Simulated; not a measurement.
{"formula": "C16H13BrN2O5Pd", "space_group": "P-1", "property": "relaxed structure and formation energy", "method": {"name": "r²SCAN+rVV10", "program": "dft", "known_error": "On molecular and organic crystals with hydrogen in our tests, none with a Hubbard U, it put 14 formation energies 0.1 eV per atom below their measured enthalpies, and made volumes 5% too small, on average. Its competing phases and elements may have used any of our builds. Put on one zero, their energies agreed within 0.13 meV per atom in nine of ten, but about one magnetic run in fifty ended in another state."}, "notes": ["The hull is built from a list of measured and predicted phases of these elements, in the same method. Most of those were relaxed by a learned potential and then loosely by DFT, which in a few left the potential's cell as it was.", "In our tests the cohesive energies of 22 transition metals missed by 0.4 eV per atom on average, and a compound carries its elements' errors in proportion.", "The formation energy leaves out zero-point energy, which matters with so much hydrogen.", "The cohesive energy is relative to free atoms, and not to free molecules.", "An organic compound can lie far above the hull and still keep, since its bonds change only over high barriers.", "The groups are judged by their atoms' distances, and leave out bonds to metals.", "A label such as N1 counts that element's sites, in the structure's order.", "Our list of phases has no other structure of this formula, so none was compared.", "In a crystal of molecules, the gap in r²SCAN+rVV10 was typically 35 to 45% narrower than by G₀W₀ in our tests."], "structure": {"cell": {"a": 9.356, "b": 10.054, "c": 10.367, "alpha": 107.24, "beta": 114.8, "gamma": 101.21}, "sites": [["N", "2i", 0.154, 0.4642, 0.1669], ["N", "2i", 0.3207, 0.5615, 0.8869], ["H", "2i", 0.0204, 0.3401, 0.3725], ["H", "2i", 0.0568, 0.8797, 0.4384], ["H", "2i", 0.1411, 0.942, 0.3302], ["H", "2i", 0.1367, 0.0235, 0.993], ["H", "2i", 0.2801, 0.9459, 0.5141], ["H", "2i", 0.2252, 0.9508, 0.7981], ["H", "2i", 0.3224, 0.1325, 0.7069], ["H", "2i", 0.3391, 0.2326, 0.4376], ["H", "2i", 0.3826, 0.7755, 0.8778], ["H", "2i", 0.3721, 0.7865, 0.6276], ["H", "2i", 0.4131, 0.16, 0.2301], ["H", "2i", 0.4455, 0.6998, 0.4137], ["H", "2i", 0.4466, 0.107, 0.4613], ["Pd", "2i", 0.243, 0.5558, 0.0421], ["C", "2i", 0.0631, 0.3667, 0.2982], ["C", "2i", 0.0931, 0.6332, 0.3612], ["C", "2i", 0.1022, 0.4927, 0.2769], ["C", "2i", 0.1552, 0.887, 0.408], ["C", "2i", 0.1401, 0.3224, 0.1259], ["C", "2i", 0.179, 0.25, 0.0103], ["C", "2i", 0.1746, 0.1036, 0.9519], ["C", "2i", 0.2295, 0.3509, 0.9567], ["C", "2i", 0.225, 0.063, 0.8417], ["C", "2i", 0.2775, 0.3081, 0.8446], ["C", "2i", 0.2775, 0.1638, 0.788], ["C", "2i", 0.3245, 0.4326, 0.8113], ["C", "2i", 0.37, 0.6603, 0.8316], ["C", "2i", 0.4028, 0.5825, 0.722], ["C", "2i", 0.46, 0.2189, 0.4665], ["C", "2i", 0.4885, 0.7652, 0.6487], ["O", "2i", 0.0452, 0.647, 0.4553], ["O", "2i", 0.0881, 0.2593, 0.2034], ["O", "2i", 0.1455, 0.7404, 0.3241], ["O", "2i", 0.3732, 0.4387, 0.7078], ["O", "2i", 0.4569, 0.6115, 0.6316], ["Br", "2i", 0.2975, 0.8354, 0.1334]], "relaxed_in": "r²SCAN+rVV10", "before_relaxation": {"source": "a measured one from the Crystallography Open Database", "space_group": "P-1", "cell": {"a": 9.656, "b": 10.061, "c": 10.59, "alpha": 107.99, "beta": 112.14, "gamma": 100.06}, "sites": [["N", "2i", 0.1504, 0.4684, 0.1674], ["N", "2i", 0.3217, 0.5635, 0.8933], ["H", "2i", 0.0238, 0.3616, 0.3655], ["H", "2i", 0.0266, 0.8781, 0.4047], ["H", "2i", 0.1296, 0.9476, 0.3384], ["H", "2i", 0.157, 0.0414, 0.9994], ["H", "2i", 0.2158, 0.9395, 0.4965], ["H", "2i", 0.2537, 0.973, 0.825], ["H", "2i", 0.3419, 0.1412, 0.7377], ["H", "2i", 0.3696, 0.2405, 0.4417], ["H", "2i", 0.3698, 0.7624, 0.8646], ["H", "2i", 0.3741, 0.782, 0.6265], ["H", "2i", 0.4441, 0.1629, 0.2501], ["H", "2i", 0.4492, 0.7033, 0.435], ["H", "2i", 0.4595, 0.1236, 0.4629], ["Pd", "2i", 0.2391, 0.5589, 0.0442], ["C", "2i", 0.0626, 0.3727, 0.2979], ["C", "2i", 0.0804, 0.6377, 0.3567], ["C", "2i", 0.097, 0.498, 0.277], ["C", "2i", 0.1252, 0.8891, 0.3964], ["C", "2i", 0.1429, 0.3279, 0.1298], ["C", "2i", 0.1893, 0.2554, 0.0186], ["C", "2i", 0.1927, 0.1108, 0.9653], ["C", "2i", 0.2379, 0.3548, 0.9652], ["C", "2i", 0.2499, 0.0707, 0.8608], ["C", "2i", 0.2931, 0.3125, 0.8587], ["C", "2i", 0.3017, 0.17, 0.8074], ["C", "2i", 0.3349, 0.438, 0.8233], ["C", "2i", 0.3671, 0.6624, 0.8363], ["C", "2i", 0.4062, 0.5863, 0.7328], ["C", "2i", 0.4713, 0.2231, 0.4652], ["C", "2i", 0.4763, 0.7636, 0.6484], ["O", "2i", 0.0263, 0.651, 0.4437], ["O", "2i", 0.0925, 0.2644, 0.2067], ["O", "2i", 0.1306, 0.7449, 0.3221], ["O", "2i", 0.3859, 0.4433, 0.7221], ["O", "2i", 0.459, 0.614, 0.6406], ["Br", "2i", 0.2734, 0.8327, 0.1256]]}}, "values": {"formation_energy_eV_per_atom": -0.217, "energy_above_hull_meV_per_atom": 300, "cohesive_energy_eV_per_atom": 5.05, "band_gap_eV": 2.58, "gap_is_direct": false, "least_direct_gap_eV": 2.6, "density_g_per_cm3": 2.11, "volume_Å3_per_atom": 10.35, "magnetic_order": "none", "covalent_groups_of_non_metals_per_formula_unit": {"C16H13N2O5": 1}, "dimensions_of_bonding": 0, "is_polar": false, "nearest_neighbours_Å": {"H–C": 1.07, "C–O": 1.22, "N–C": 1.32, "C–C": 1.36, "Pd–C": 1.94, "Pd–Br": 2.55}, "neighbours": {"N1 and N2": "2 C at 1.32 to 1.39 Å (105 to 107° apart) and 1 Pd at 2.03 to 2.13 Å", "H1, H2, H3, H4, H5, H6, H7, H8, H9, H10, H11, H12 and H13": "1 C at 1.07 to 1.09 Å", "Pd": "1 C at 1.94 Å, 2 N at 2.03 and 2.13 Å and 1 Br at 2.55 Å [PdCN₂Br square, angles 79 to 112°]", "C1": "1 H at 1.08 Å, 1 C at 1.36 Å and 1 O at 1.36 Å (C–C–O 108°)", "C2 and C14": "2 O at 1.22 to 1.37 Å and 1 C at 1.36 to 1.46 Å", "C3": "2 C at 1.36 and 1.46 Å and 1 N at 1.39 Å", "C4": "3 H at 1.09 Å and 1 O at 1.43 Å", "C5 and C12": "1 N at 1.32 Å, 1 O at 1.34 Å and 1 C at 1.43 Å", "C6 and C10": "3 C at 1.39 to 1.43 Å", "C7, C9 and C11": "1 H at 1.08 Å and 2 C at 1.39 to 1.40 Å (C–C–C 119 to 122°)", "C8": "2 C at 1.39 and 1.40 Å (121° apart) and 1 Pd at 1.94 Å", "C13": "1 H at 1.07 Å, 1 C at 1.36 Å and 1 N at 1.38 Å (C–C–N 106°)", "C15": "3 H at 1.09 Å and 1 C at 1.50 Å", "C16": "2 H at 1.09 Å (108° apart), 1 O at 1.46 Å and 1 C at 1.50 Å (O–C–C 108°)", "O1": "1 C at 1.22 Å", "O2, O3, O4 and O5": "2 C at 1.31 to 1.46 Å (105 to 117° apart)", "Br": "1 Pd at 2.55 Å"}, "lowest_mixture_of_other_formulas": [{"formula": "C", "share_of_atoms": 0.395}, {"formula": "NH4HCO3", "space_group": "Pccn", "share_of_atoms": 0.263, "formation_energy_eV_per_atom": -0.965, "structure_is_from": "the Materials Project"}, {"formula": "H2O", "space_group": "R-3", "share_of_atoms": 0.158, "formation_energy_eV_per_atom": -1.067, "structure_is_from": "the Materials Project"}, {"formula": "NH4Br", "space_group": "P-43m", "share_of_atoms": 0.158, "formation_energy_eV_per_atom": -0.6, "structure_is_from": "the Materials Project"}, {"formula": "Pd", "share_of_atoms": 0.026}], "energy_above_that_mixture_meV_per_atom": 300}, "measured": ["Measured at 173 K: a = 9.656 Å, b = 10.061 Å, c = 10.590 Å, α = 107.99°, β = 112.14° and γ = 100.06° (Xu et al., Dalton transactions, 2011; COD 7016400). The relaxed volume is 8.1% smaller. In the measured cell, the relaxed fractional coordinates put every atom but H within 0.28 Å of its measured place, and every H within 0.57 Å. A measured place of H is often rough, above all where it was found with X-rays, which hardly see H and put it too near the atom that it is bonded to."], "notes_on_the_results": {"notes": ["DFT reaches this structure both by itself and after a learned potential has taken the relaxation's first steps. No distortion of lower symmetry was looked for, except any that an order of spins or orbitals brings, so the crystal may be unstable against one.", "Its volume ends 8% smaller than in the measured structure from which it began. The calculation leaves out thermal and zero-point expansion.", "The strongest bonds, judged by their lengths, form separate PdC₁₆O₅N₂H₁₃Br groups, and the shortest contact between those is H–O at 2.10 Å. Between atoms other than H it is C–O at 3.14 Å.", "The formation energy is relative to N₂ molecules, H₂ molecules, fcc Pd (ferromagnetic in r²SCAN+rVV10, unlike the real metal; the moments lower that metal by about 10 meV per Pd atom), graphite, O₂ molecules and solid Br₂.", "No moments survive from a start with parallel spins.", "The band gap is indirect, from the zone-boundary point k = (0, 0, 0.5) to a point near k = (0.2, −0.25, 0.08). The least direct gap lies at the zone-boundary point k = (0, 0, 0.5). Here k is in the reciprocal axes of the conventional cell."]}, "run_times": {"relaxation_and_ground_state": ["The learned potential PET-MAD, first guess at the structure, which DFT may not use (76 atoms): 55 s on 4 vCPUs (Intel Xeon).", "r²SCAN+rVV10 single point, 2 runs (76 atoms, 18 k-points, spin-polarised): 35 to 58 s each on 16 vCPUs (Intel Xeon).", "r²SCAN+rVV10 relaxation, 5 runs (76 atoms): from 17 s (18 k-points, 2 steps) to 68 s (18 k-points, 17 steps) on 16 vCPUs (Intel Xeon), summing to 3.6 min.", "r²SCAN+rVV10 single point with band energies, 2 runs (76 atoms, 18 k-points): 35 s (bands at 37 k-points) and 37 s (bands at 70 k-points) on 16 vCPUs (Intel Xeon).", "Together these used 1.8 vCPU-hours."]}}